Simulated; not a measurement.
{"formula": "BaNbO3", "space_group": "Pm-3m", "property": "barrier to an atom's migration", "of": {"atom": "O", "mechanism": "vacancy", "path": "the easiest"}, "method": {"name": "r²SCAN in a supercell, on paths from nudged elastic bands in the learned potential PET-MAD", "program": "The DFT code, with UPET 0.3.1 and ASE 3.30 for the paths"}, "notes": ["The barrier is the least energy, above the lowest form of one isolated vacancy, at which the hops that were found join into an endless path. The energy to make the vacancy, its binding to other defects, and zero-point motion are left out.", "The supercell has 80 atoms and repeats every 11.6 Å, with the crystal's lattice held. The vacancy is neutral, since the crystal is a metal.", "The potential's own values and the size corrections come from structures that the learned potential PET-MAD relaxed and DFT didn't. The potential was trained on r²SCAN.", "Each energy has its own size correction, for the strain between the defect and its periodic copies, which the potential finds in a cell of 320 atoms.", "Fixed settings of the search for hops, unless a run says otherwise: BFGS relaxes the defect's forms to 0.015 eV/Å or for 150 steps, whichever comes first. A band starts with 5 to 9 images between its ends, and has springs of 1 eV/Å² and the improved tangent. FIRE moves it to 0.3 eV/Å or for 25 steps, and then, with its top image climbing and looser limits for the others, to 0.04 eV/Å or for 80 steps. A band that passes a resting place is split there. A top image that hasn't settled is then moved on its own, by BFGS. A hop is given up if its ends relax to other places, if over 0.12 eV/Å is left on its top image, or if an atom jumps over 2.2 Å between images. In a larger cell BFGS relaxes each form and saddle to 0.01 eV/Å or for 110 steps, with a saddle kept from moving along its band. Any band still running 120 minutes into the search is stopped, and so is any relaxation at 180 minutes.", "Fixed settings of DFT's correction of a hop: it takes up to 10 quasi-Newton steps, which start from the potential's force constants and move no atom over 0.2 Å. They end once the next is predicted to change the energy by under 0.02 eV, or 0.06 after the last that is allowed, and that change is added. A saddle whose first forces reach 0.15 eV/Å (rms) is also tested by a step off it."], "caution": "Some of these results are doubtful; see the notes after them.", "values": {"barrier_eV": 2.11, "path_crosses_the_crystal": "in all three directions", "hops_calculated_in_DFT": [{"between": "two O sites", "length_Å": 2.9, "direction": "along ⟨110⟩", "saddle_above_the_lowest_form_eV": 2.11}], "neighbours_of_the_moving_atom": {"at_the_limiting_saddle": "1 Nb at 1.86 Å and 2 Ba at 2.46 Å", "nearest_other_atom_there": "O at 2.78 Å", "nearest_Nb_there_had_they_not_moved": "1.88 Å", "nearest_Nb_when_it_is_on_its_lattice_site": "2 at 2.05 Å"}, "size_correction_in_the_barrier_eV": -0.01, "by_the_learned_potential_alone": {"barrier_eV": 1.94, "energies_along_the_limiting_hop_without_size_correction_eV": [0.01, 0.6, 1.56, 1.95, 1.57, 0.6, 0.0], "limiting_hop_bows_by_Å": 0.4}}, "structure": {"cell": {"a": 4.1}, "sites": [["Ba", "1a", 0, 0, 0], ["Nb", "1b", 0.5, 0.5, 0.5], ["O", "3c", 0, 0.5, 0.5]], "relaxed_in": "r²SCAN", "starting_structure": "a calculated one from the Materials Project"}, "ground_state": {"method": "r²SCAN", "program": "dft", "energy_above_hull_meV_per_atom": 0, "magnetic_order": "none"}, "notes_on_the_results": {"notes": ["On the potential's vacancy and saddle, r²SCAN found forces of 0.17 eV/Å (rms). Relaxing them in r²SCAN moved atoms by up to 0.12 Å. That took 2 steps for the vacancy and 1 step for the saddle.", "In the supercell the potential has 1.95 eV for the saddle that limits its own easiest path, and on the same structures, with no atom moved, a second potential, PET-OMat, has 1.80 eV.", "The search follows a limited number of forms and hops, and can miss a lower path. Of 3 candidate hops, 1 was followed to a saddle."]}, "run_times": {"this_property": ["The learned potential PET-MAD, relaxations and nudged elastic bands for a vacancy's hops (79 atoms, at least 1 path, minima and saddles relaxed again with 319 atoms): 3.2 min on 16 vCPUs (AMD EPYC).", "The learned potential PET-MAD, finite-difference Hessian to precondition DFT's steps, 2 runs (79 atoms): 1.8 to 2.0 min each on 4 vCPUs (AMD EPYC).", "r²SCAN single point, 6 runs (79 atoms, 4×4×4 k-mesh): 62 s to 4.1 min each on 16 vCPUs, summing to 13 min.", "Together these used 4.5 vCPU-hours."]}}